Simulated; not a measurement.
{"formula": "WTe2", "space_group": "C2/m", "property": "Bader charges", "method": {"name": "r²SCAN+rVV10, with Bader's analysis of the density", "program": "our DFT code", "known_error": "In our tests on over 100 crystals, our DFT code's and VASP's mean charges of an element differed by 0.01 e in the median, and by about 0.3 e at most, in perchlorates, where our DFT code's match a calculation with all the electrons."}, "notes": ["Sites are numbered by element in the order of the structure's list, and are given only where an element's atoms differ by 0.05 e or more.", "A Bader charge is not an oxidation state: in a salt it's usually smaller, and in an alloy it also counts how the atoms share the space.", "Our own script averages the atoms' charges, and gives any maximum of the density on a bond between two like atoms of a non-metal or metalloid to those atoms.", "Electrons between the atoms, as in an electride, count as an atom's unless the density has a maximum there.", "The values leave out spin–orbit coupling."], "caution": "The crystal's structure or ground state is in some doubt; see the notes after the results.", "values": {"mean_charges_e": {"W": 0.68, "Te": -0.34}, "charges_of_unlike_sites_e": {"Te1": -0.37, "Te2": -0.31}, "mean_basin_volumes_Å3": {"W": 16.0, "Te": 31.6}}, "structure": {"cell": {"a": 14.797, "b": 3.494, "c": 6.281, "beta": 102.77}, "sites": [["W", "4i", 0.243, 0, 0.3185], ["Te", "4i", 0.1488, 0, 0.8745], ["Te", "4i", 0.3938, 0, 0.6567]], "relaxed_in": "r²SCAN+rVV10", "starting_structure": "a calculated one from the Alexandria database"}, "ground_state": {"method": "r²SCAN+rVV10", "program": "our DFT code", "energy_above_hull_meV_per_atom": 0, "magnetic_order": "none"}, "notes_on_the_results": {"notes": ["The remaining notes are on the crystal's structure and ground state.", "The ground state's bands, in r²SCAN+rVV10, touch or overlap only slightly, and that functional can close a real gap."]}, "run_times": {"this_property": ["Our DFT code, r²SCAN+rVV10 single point with Bader charges (6 atoms, 600 k-points): 13 s on 16 vCPUs (AMD EPYC)."]}}